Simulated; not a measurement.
{"material": "Fm-3m ScSb(100) on Im-3m W(110)", "family": "joints between two conductors", "design": {"substrate": "W", "film": "ScSb", "fit": 1}, "method": "One abrupt interface between two stoichiometric slabs in vacuum, at 0 K, with the film strained to the substrate. Indices are on the axes of each space group's standard setting. Each crystal was relaxed beforehand in r²SCAN+rVV10 in VASP. The learned potential PET-MAD ranked its faces and endings, and with D3 chose the arrangement, and but for magnetic metals and some other magnets set the film's thinning and inner displacements and each slab's far face, which DFT holds as they are. r²SCAN+rVV10 in our DFT code (PAW, 480 eV, dipole correction) relaxed up to 6 Å on each side of the interface, and the same atoms of each slab alone, for up to three pairs of endings. The values are those of the pair with the highest work of separation less the cost of its two cuts, which is the potential's less what the bare slabs gain in DFT.", "check_against_measurements": {"summary": "The works were compared with published values for 30 pairs. The 6 pairs of solid elements, whose values rest on estimated surface energies, were 0.27 J/m² off (root mean square), but the 24 of a metal on a carbide, nitride or boride, mostly measured as liquid drops and then raised by 28% (the median by which the solid metals' calculated surface energies exceed their liquids' measured surface tensions), were 1.3 J/m² too high on average, and their differences hardly beat predicting none (1.15 against 1.26 J/m²). The work functions of 41 faces, nearly all of elements, were 0.31 eV off, and 0.11 eV too low on average. Works between other compounds, and the distance, are unchecked. About a fifth of the library was added after this comparison: most of its magnets, ordered alloys and semimetals, every crystal of over 24 atoms, and those with Pr, Nd or a noble gas.", "properties": {"work of separation": {"bar": "missed, with an error in a change of 1.18 J/m², against a bar of 0.45 and 1.44 for predicting no change", "least_change_taken_as_resolved": "1.45 J/m²"}, "contact potential": {"bar": "missed, with an error in a change of 0.41 eV, against a bar of 0.30 and 0.82 for predicting no change", "least_change_taken_as_resolved": "0.45 eV"}}}, "warnings": ["Nothing tests how far the two crystals would react in time, or whether this interface could be grown. Other faces, endings or oxygen contents can give very different values."], "substrate": {"formula": "W", "space_group": "Im-3m", "lattice_lengths_A": [3.159, 3.159, 3.159], "face": "(110)", "cells_in_the_ending": 1, "outer_planes_before_relaxing": "W, W at 2.2 Å", "bare_work_function_eV": 4.98}, "film": {"formula": "ScSb", "space_group": "Fm-3m", "lattice_lengths_A": [5.872, 5.872, 5.872], "face": "(100)", "cells_in_the_ending": 1, "outer_planes_before_relaxing": "ScSb, ScSb at 2.9 Å", "on_the_relaxed_bare_face": "each element's outermost atom lies at a depth of 0.0 Å for Sb and 0.3 Å for Sc", "note": "The lattice lengths are the unstrained crystal's, and the bare levels the strained film's.", "bare_work_function_eV": 4.3}, "fit": "5 cells of ScSb(100) on 12 of W(110), with [031] along [1-10], in 84.7 Å² and 112 atoms; the film is strained by +2.1% and −3.8% in the plane and +0.5% along its normal", "values": {"work_of_separation_J_per_m2": 2.7, "shortest_distance_across_A": 2.68, "contact_potential_eV": -0.68}, "standard_errors": {}, "definitions": {"work_of_separation_J_per_m2": "The energy to part the interface into two relaxed slabs, with the film still strained.", "shortest_distance_across_A": "The shortest distance between an atom of the substrate and one of the film.", "contact_potential_eV": "The film's work function less the substrate's, on the bare faces that join."}, "search": ["the learned potential PET-MAD, with D3's dispersion, relaxed 32 placings, and has a work of separation of 3.02 J/m² for this one", "ScSb ends, before relaxing and in one cell of its face, in ScSb, ScSb at 2.9 Å"], "other_endings": [], "bonding": "shortest distance across 2.68 Å (Sc–W, the film's atom first); contacts within 1.17 times their covalent radii and 0.7 Å of both atoms' shortest: Sc–W 15.4 per nm² at 2.68–3.29 Å, Sb–W 18.9 per nm² at 2.71–3.32 Å", "structure": {"cell_A": [[-7.295, 5.158, 0.0], [-5.471, -7.738, 0.0], [0.0, 0.0, 35.84]], "symbols": "W W W W W W W W W W W W W W W W W W W W W W W W W W W W W W W W W W W W W W W W W W W W W W W W W W W W W W W W W W W W W W W W W W W W W W W W Sc Sb Sc Sb Sc Sb Sc Sb Sc Sb Sc Sb Sc Sb Sc Sb Sc Sb Sc Sb Sc Sb Sc Sb Sc Sb Sc Sb Sc Sb Sc Sb Sc Sb Sc Sb Sc Sb Sc Sb", "substrate_atoms": 72, "positions_from_the_learned_potential_A": [[-9.12, -1.29, 6.65], [-10.03, -2.58, 8.8], [-9.12, -1.29, 11.03], [-10.02, -2.58, 13.27], [-9.13, -1.3, 15.53], [-10.07, -2.59, 17.78], [-5.47, -3.87, 6.65], [-6.38, -5.16, 8.8], [-5.47, -3.87, 11.03], [-6.39, -5.15, 13.27], [-5.46, -3.85, 15.49], [-6.34, -5.15, 17.69], [-6.38, -1.29, 6.65], [-7.29, -2.58, 8.8], [-6.38, -1.29, 11.03], [-7.3, -2.58, 13.27], [-6.38, -1.29, 15.53], [-7.28, -2.61, 17.68], [-7.29, 1.29, 6.65], [-8.21, 0.0, 8.8], [-7.3, 1.29, 11.03], [-8.2, -0.01, 13.27], [-7.3, 1.27, 15.49], [-8.26, -0.06, 17.77], [-2.73, -3.87, 6.65], [-10.94, 0.0, 8.8], [-2.74, -3.87, 11.03], [-10.94, 0.0, 13.26], [-2.74, -3.86, 15.49], [-3.71, -5.12, 17.66], [-3.65, -1.29, 6.65], [-4.56, -2.58, 8.8], [-3.65, -1.29, 11.03], [-4.56, -2.57, 13.27], [-3.64, -1.28, 15.53], [-4.52, -2.51, 17.79], [-4.56, 1.29, 6.65], [-5.47, 0.0, 8.8], [-4.56, 1.29, 11.03], [-5.47, 0.0, 13.28], [-4.55, 1.3, 15.53], [-5.5, 0.03, 17.69], [-10.94, -3.87, 6.65], [-6.38, 2.58, 8.8], [-5.47, 3.87, 11.03], [-6.38, 2.57, 13.27], [-5.45, 3.85, 15.49], [-6.43, 2.58, 17.7], [-0.91, -1.29, 6.65], [-9.12, 2.58, 8.8], [-8.21, 3.87, 11.03], [-1.83, -2.58, 13.26], [-0.92, -1.29, 15.46], [-9.06, 2.56, 17.66], [-7.29, -6.45, 6.65], [-2.73, 0.0, 8.8], [-1.82, 1.29, 11.03], [-2.74, 0.0, 13.27], [-7.32, -6.43, 15.49], [-2.7, 0.02, 17.8], [-8.21, -3.87, 6.65], [-9.12, -5.16, 8.8], [-8.21, -3.87, 11.03], [-3.65, 2.58, 13.27], [-8.22, -3.88, 15.53], [-3.66, 2.58, 17.85], [-4.56, -6.45, 6.65], [-12.77, -2.58, 8.8], [-11.85, -1.29, 11.03], [-0.0, -0.0, 13.25], [-11.84, -1.28, 15.45], [-5.47, -7.73, 17.51], [-6.4, -1.32, 28.87], [-8.77, -3.12, 29.19], [-8.76, -3.13, 26.13], [-6.4, -1.32, 26.03], [-6.4, -1.31, 23.12], [-8.77, -3.11, 23.22], [-8.59, -3.12, 20.38], [-6.4, -1.3, 20.0], [-5.67, 2.81, 28.87], [-8.04, 1.0, 29.19], [-8.04, 1.0, 26.13], [-5.67, 2.81, 26.03], [-5.66, 2.81, 23.15], [-8.04, 1.01, 23.16], [-7.84, 1.28, 20.27], [-5.47, 3.0, 20.22], [-2.39, -1.83, 28.87], [-4.76, -3.64, 29.19], [-4.75, -3.64, 26.13], [-2.38, -1.84, 26.03], [-2.39, -1.84, 23.11], [-4.76, -3.64, 23.15], [-4.96, -3.91, 20.27], [-2.64, -1.87, 20.13], [-7.13, -5.44, 28.87], [-4.03, 0.49, 29.19], [-4.02, 0.48, 26.13], [-7.13, -5.45, 26.03], [-7.13, -5.44, 23.14], [-4.03, 0.48, 23.23], [-4.2, 0.49, 20.39], [-7.32, -5.64, 20.19], [-10.41, -0.8, 28.87], [-7.31, 5.13, 29.19], [-7.31, 5.13, 26.13], [-10.41, -0.81, 26.03], [-10.41, -0.79, 23.1], [-7.31, 5.13, 23.13], [-0.05, -0.07, 20.23], [-10.18, -0.77, 20.13]], "relaxed_positions_A": [[-9.12, -1.29, 6.65], [-10.03, -2.58, 8.8], [-9.12, -1.29, 11.03], [-10.03, -2.58, 13.27], [-9.12, -1.3, 15.52], [-10.07, -2.6, 17.78], [-5.47, -3.87, 6.65], [-6.38, -5.16, 8.8], [-5.47, -3.87, 11.03], [-6.39, -5.16, 13.27], [-5.47, -3.85, 15.49], [-6.37, -5.15, 17.7], [-6.38, -1.29, 6.65], [-7.29, -2.58, 8.8], [-6.38, -1.29, 11.03], [-7.3, -2.58, 13.27], [-6.38, -1.29, 15.5], [-7.27, -2.61, 17.66], [-7.29, 1.29, 6.65], [-8.21, 0.0, 8.8], [-7.3, 1.29, 11.03], [-8.21, -0.0, 13.28], [-7.3, 1.27, 15.49], [-8.25, -0.08, 17.78], [-2.73, -3.87, 6.65], [-10.94, 0.0, 8.8], [-2.74, -3.87, 11.03], [-10.94, 0.01, 13.26], [-2.74, -3.87, 15.51], [-3.73, -5.13, 17.66], [-3.65, -1.29, 6.65], [-4.56, -2.58, 8.8], [-3.65, -1.29, 11.03], [-4.56, -2.57, 13.28], [-3.65, -1.28, 15.52], [-4.52, -2.5, 17.78], [-4.56, 1.29, 6.65], [-5.47, 0.0, 8.8], [-4.56, 1.29, 11.03], [-5.47, -0.0, 13.27], [-4.55, 1.3, 15.52], [-5.51, 0.02, 17.66], [-10.94, -3.87, 6.65], [-6.38, 2.58, 8.8], [-5.47, 3.87, 11.03], [-6.38, 2.58, 13.27], [-5.45, 3.85, 15.49], [-6.4, 2.57, 17.7], [-0.91, -1.29, 6.65], [-9.12, 2.58, 8.8], [-8.21, 3.87, 11.03], [-1.83, -2.58, 13.26], [-0.92, -1.3, 15.46], [-9.03, 2.55, 17.67], [-7.29, -6.45, 6.65], [-2.73, 0.0, 8.8], [-1.82, 1.29, 11.03], [-2.74, 0.0, 13.27], [-7.32, -6.43, 15.5], [-2.7, 0.02, 17.79], [-8.21, -3.87, 6.65], [-9.12, -5.16, 8.8], [-8.21, -3.87, 11.03], [-3.65, 2.58, 13.26], [-8.22, -3.88, 15.52], [-3.65, 2.58, 17.87], [-4.56, -6.45, 6.65], [-12.77, -2.58, 8.8], [-11.85, -1.29, 11.03], [-0.0, -0.0, 13.26], [-11.85, -1.28, 15.46], [-5.47, -7.74, 17.51], [-6.39, -1.31, 28.87], [-8.76, -3.11, 29.2], [-8.76, -3.12, 26.14], [-6.39, -1.31, 26.04], [-6.39, -1.31, 23.15], [-8.75, -3.09, 23.23], [-8.54, -3.15, 20.37], [-6.39, -1.3, 19.96], [-5.66, 2.82, 28.87], [-8.03, 1.01, 29.2], [-8.03, 1.01, 26.14], [-5.66, 2.81, 26.04], [-5.65, 2.83, 23.14], [-8.01, 1.03, 23.16], [-7.78, 1.33, 20.24], [-5.44, 3.05, 20.22], [-2.38, -1.82, 28.87], [-4.75, -3.63, 29.2], [-4.75, -3.63, 26.14], [-2.38, -1.83, 26.04], [-2.4, -1.85, 23.11], [-4.77, -3.65, 23.15], [-5.0, -3.94, 20.23], [-2.67, -1.85, 20.1], [-7.12, -5.43, 28.87], [-4.02, 0.5, 29.2], [-4.02, 0.49, 26.14], [-7.12, -5.44, 26.04], [-7.12, -5.45, 23.13], [-4.03, 0.47, 23.23], [-4.23, 0.53, 20.38], [-7.34, -5.68, 20.2], [-10.4, -0.79, 28.87], [-7.3, 5.14, 29.2], [-7.3, 5.14, 26.14], [-10.4, -0.8, 26.04], [-10.38, -0.77, 23.11], [-7.3, 5.14, 23.13], [-0.02, -0.04, 20.19], [-10.12, -0.77, 20.09]], "largest_force_eV_per_A": 0.03}, "run_times": ["structure search with the learned potential PET-MAD and D3 (112 atoms): 79 s on 16 vCPUs (Intel Xeon).", "r²SCAN+rVV10 relaxation of a slab in our DFT code, 3 runs (40 to 112 atoms): 33 to 194 s each on 16 vCPUs (AMD EPYC).", "r²SCAN+rVV10 single point of a slab in our DFT code, 3 runs (40 to 112 atoms): 36 to 319 s each on 16 vCPUs (AMD EPYC)."]}